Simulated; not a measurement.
{"formula": "C8H6Br2Cu2N4", "space_group": "P2_1/c", "property": "band gap under pressure", "method": {"name": "r²SCAN+rVV10, from cells of slightly less and more volume with the shape and atoms relaxed, at 0 K", "program": "dft", "known_error": "In our tests of r²SCAN on nine mostly stiff crystals without moments, the gap's dE/d ln V was on average 1.0 eV from the measured one and its dE/dP 7 meV per GPa, though a soft crystal's error per GPa can be many times that."}, "notes": ["Its molecules, chains or layers are only weakly bound to one another, so the modulus, and any slope per GPa, is rough.", "The remaining notes are on the crystal's structure and ground state.", "r²SCAN binds monovalent Cu in halides too weakly against divalent Cu and the metal, by 0.3 to 0.5 eV for each Cu atom in our tests against measurement. So it makes the real CuCl, CuBr and CuI unstable, and halides with less Cu too stable.", "r²SCAN+rVV10 puts Cu's and Ag's filled d levels too high, so such a compound's gap is typically 0.6 to 1.1 eV too narrow, and can close."], "caution": "Some of these results are doubtful; see the notes after them.", "structure": {"cell": {"a": 6.369, "b": 13.754, "c": 6.691, "beta": 113.04}, "sites": [["Cu", "4e", 0.0106, 0.2357, 0.2295], ["C", "4e", 0.1948, 0.5526, 0.2394], ["C", "4e", 0.3154, 0.6118, 0.922], ["C", "4e", 0.3384, 0.0069, 0.6847], ["C", "4e", 0.4145, 0.5255, 0.0272], ["N", "4e", 0.1183, 0.6383, 0.1438], ["N", "4e", 0.1693, 0.6647, 0.9741], ["H", "4e", 0.1377, 0.5327, 0.3668], ["H", "4e", 0.3523, 0.6419, 0.7896], ["H", "4e", 0.3893, 0.0754, 0.7696], ["Br", "4e", 0.2561, 0.172, 0.0566]], "relaxed_in": "r²SCAN+rVV10", "starting_structure": "a measured one from the Crystallography Open Database"}, "values": {"gap_slope_with_pressure_meV_per_GPa": 12.7, "gap_slope_with_log_volume_eV": -0.25, "least_direct_gap_slope_with_log_volume_eV": -0.6, "hydrostatic_bulk_modulus_GPa": 19.8}, "ground_state": {"method": "r²SCAN+rVV10", "program": "dft", "energy_above_hull_meV_per_atom": 294, "band_gap_eV": 0.82, "magnetic_order": "none"}, "notes_on_the_results": {"notes": ["With 2% less and more volume (steps of 0.02 in ln V), and the shape and atoms relaxed, the pressure changes by +0.43 and −0.37 GPa, which is a bulk modulus of 19.8 GPa. Each 1% of volume changes a by 0.28%, b by 0.41% and c by 0.18%, and the angles too.", "The r²SCAN+rVV10 gap changes by +5 meV when squeezed and by −5 meV when stretched, so dE/d ln V is −0.25 eV and dE/dP is 12.7 meV per GPa.", "The least direct gap changes by +13 meV when squeezed and by −11 meV when stretched, so its dE/d ln V is −0.60 eV and its dE/dP is 30.3 meV per GPa.", "A slope of under 1 eV in the volume is within the method's error, so even its sign is unsure."]}, "run_times": {"this_property": ["r²SCAN+rVV10 relaxation in a fixed cell, 7 runs (44 atoms, 90 k-points): from 21 s (1 step) to 99 s (7 steps) on 16 vCPUs (Intel Xeon), summing to 6.9 min.", "r²SCAN+rVV10 single point with band energies, 3 runs (44 atoms, 48 k-points, bands at 32 k-points): 16 to 37 s each on 16 vCPUs (Intel Xeon), summing to 71 s.", "Together these used 2.2 vCPU-hours."]}}